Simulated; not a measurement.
{"formula": "Ti2Ir3Ga2", "space_group": "R-3m", "property": "Bader charges", "method": {"name": "r²SCAN, with Bader's analysis of the density", "program": "our DFT code", "known_error": "In our tests on over 100 crystals, our DFT code's and VASP's mean charges of an element differed by 0.01 e in the median, and by about 0.3 e at most, in perchlorates, where our DFT code's match a calculation with all the electrons."}, "notes": ["Sites are numbered by element in the order of the structure's list, and are given only where an element's atoms differ by 0.05 e or more.", "A Bader charge is not an oxidation state: in a salt it's usually smaller, and in an alloy it also counts how the atoms share the space.", "Our own script averages the atoms' charges, and gives any maximum of the density on a bond between two like atoms of a non-metal or metalloid to those atoms.", "Electrons between the atoms, as in an electride, count as an atom's unless the density has a maximum there.", "The values leave out spin–orbit coupling."], "values": {"mean_charges_e": {"Ti": 1.58, "Ir": -1.41, "Ga": 0.53}, "charges_of_unlike_sites_e": {"Ir1": -1.09, "Ir2": -1.57}, "mean_basin_volumes_Å3": {"Ti": 9.2, "Ir": 21.3, "Ga": 13.8}}, "structure": {"cell": {"a": 4.325, "c": 20.324}, "sites": [["Ti", "6c", 0, 0, 0.3848], ["Ir", "3a", 0, 0, 0], ["Ir", "6c", 0, 0, 0.2544], ["Ga", "6c", 0, 0, 0.1295]], "relaxed_in": "r²SCAN", "starting_structure": "a calculated one from the Alexandria database"}, "ground_state": {"method": "r²SCAN", "program": "our DFT code", "energy_above_hull_meV_per_atom": 86, "magnetic_order": "none"}, "run_times": {"this_property": ["Our DFT code, r²SCAN single point with Bader charges (7 atoms, 864 k-points): 29 s on 4 vCPUs (Intel Xeon)."]}}